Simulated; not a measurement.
{"formula": "K3Lu(PO4)2", "space_group": "P-3", "property": "vacancy", "of": {"defect": "P vacancy", "charge": 0}, "method": {"name": "r²SCAN supercell, relaxed in a fixed cell", "program": "dft", "known_error": "In 25 pure metals the vacancy's energy was 0.3 eV from the measured one on average and up to 1.1 eV off, and five vacancies other than O's in compounds with a gap were 0.2 to 1.1 eV too low; no alloy or metallic compound was checked, and of magnetic compounds only two oxides, whose O vacancies were 0.3 and 0.9 eV too high."}, "notes": ["It is in a supercell of 126 atoms that repeats every 12.3 Å.", "In the compound the chemical potential of P is at most its element's, and wherever it is lower, the vacancy costs less by as much.", "Only the neutral defect was calculated, though in a crystal with a gap a charged one may cost less.", "The remaining notes are on the crystal's structure and ground state.", "The gap in r²SCAN is typically 20 to 30% too narrow, by our tests."], "structure": {"cell": {"a": 9.627, "c": 7.666}, "sites": [["K", "1a", 0, 0, 0], ["K", "2d", "1/3", "2/3", 0.0094], ["K", "6g", 0.0016, 0.3345, 0.2516], ["Lu", "1b", 0, 0, 0.5], ["Lu", "2d", "1/3", "2/3", 0.535], ["P", "6g", 0.0128, 0.6723, 0.2662], ["O", "6g", 0.0085, 0.1867, 0.6693], ["O", "6g", 0.0719, 0.7021, 0.0796], ["O", "6g", 0.1396, 0.6624, 0.3835], ["O", "6g", 0.1498, 0.4853, 0.713]], "relaxed_in": "r²SCAN", "starting_structure": "a measured one from the Crystallography Open Database"}, "values": {"formation_energy_with_its_atom_put_in_its_element_eV": 12.67, "the_same_with_no_atom_moved_eV": 17.1, "element_as": "black P (space group Cmce; measured enthalpies usually start from red P or else from white P, which lies higher)", "change_of_net_moment_muB": 1.0}, "ground_state": {"method": "r²SCAN", "program": "dft", "energy_above_hull_meV_per_atom": 0, "magnetic_order": "none"}, "notes_on_the_results": {"notes": ["Relaxing moves the nearest atoms: 4 O by between 0.53 Å inwards and 0.36 Å outwards. That counts only the distance from the site, and the whole move is up to 2.48 Å. The distances that shorten by 0.4 Å or more, to under 3.6 Å, are 1 K–O from 3.41 to 2.67 Å, 2 O–O from 2.53 to 1.40 Å, 1 K–O from 5.16 to 2.92 Å, 1 K–O from 3.98 to 3.10 Å, 1 Lu–O from 4.59 to 3.16 Å, 1 Lu–O from 4.76 to 3.19 Å and 4 more, which may include new bonds.", "The crystal's gap in r²SCAN is 5.82 eV, and the vacancy leaves 6.0 electrons in it, about 0.7 eV above the valence band (from 0.4 to 1.2 eV in this cell), and 1.0 empty states in it, about 2.2 eV above the valence band, and 2.0 empty states in it, about 5.4 eV above the valence band.", "A learned potential (PET-OMat) gave DFT its first guess. It also pushed the atoms around this vacancy to look for other minima, and the lowest that it reached in that way led DFT to the same energy as another starting structure. Ten further starting structures for DFT had a new bond or two between the vacancy's anions, or one anion moved into the empty site. Those gave no clearly lower form. Also relaxed: the same site from a starting structure with an anion in the empty site, 0.20 eV higher (its largest move is O's 2.12 Å, its shortest new contact is O–O at 1.42 Å and its highest filled level lies about 1.0 eV above the valence band); the same site from a starting structure with bonded anions, 0.27 eV higher (its largest move is O's 1.11 Å, its shortest new contact is O–O at 1.32 Å and its highest filled level lies about 1.5 eV above the valence band); the same site from a starting structure with an anion in the empty site, 0.60 eV higher (its largest move is O's 1.41 Å, its shortest new contact is O–O at 1.41 Å and its highest filled level lies about 1.1 eV above the valence band); the same site from the undistorted crystal, 0.71 eV higher."]}, "run_times": {"this_property": ["The learned potential PET-OMat, relaxations of a supercell with a vacancy (125 atoms, 1 defect position): 7.0 min on 16 vCPUs (Intel Xeon).", "r²SCAN relaxation in a fixed cell, 27 runs (4 k-points): from 67 s (125 atoms, 12 steps) to 9.3 min (125 atoms, spin-polarised, 15 steps) on 16 vCPUs, summing to 1.8 h.", "r²SCAN single point, 31 runs: from 35 s (42 atoms, 81 k-points) to 7.0 min (125 atoms, 3×3×3 k-mesh, spin-polarised) on 16 vCPUs, summing to 62 min.", "r²SCAN single point (42 atoms, 12 k-points): 25 s on 4 vCPUs (Intel Xeon).", "Together these used 47 vCPU-hours.", "Its runs, timed or not, include those on the perfect crystal, but not any shared ones behind its element's energy."]}}